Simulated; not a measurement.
{"step": "Si–H → bare Si + H in a nearby bond", "site": "a dangling bond on Si, backed by two Si and one O", "place": "0.6 Å into the Si from interface 1, the upper (001) face of Si under SiO₂", "stack": "HfO₂/SiO₂ on Si(001)", "series": ["H that leaves one passivated site, to end in a nearby bond (at H102, a dangling bond on Si, backed by two Si and one O) in a stack of HfO₂/SiO₂ on Si(001), by the charge", "the step X–H → bare X + H in a nearby bond (X is the site's own atom), at the dangling bonds in a stack of HfO₂/SiO₂ on Si(001)", "X–H → bare X + H in a nearby bond (X is the site's own atom), at the dangling bond that H102 leaves in a stack of HfO₂/SiO₂ on Si(001), and in stacks of the same bonding, by the channel's share of Ge"], "model": "The clean cell has 289 atoms and is 10.9 × 10.9 Å in the plane. It repeats 16 Å of Si, 6 Å of amorphous SiO₂, 10 Å of amorphous HfO₂ and 6 Å of amorphous SiO₂, with no vacuum. The cell is a periodic stack of 16 Å of Si(001), at its own r²SCAN lattice in the plane, and 10 Å of amorphous HfO₂, of about 9.5 g/cm³, with 6 Å of amorphous SiO₂ between them on each side. The channel's two faces have 24 Si–O and 4 Si–H bonds, and 2 Si–Si between their own atoms. The film has just enough oxygen to close every shell. The learned potentials NEP89 and PET-MAD melted the film and cooled it over about 160 ps, with restraints that kept the faces' chosen bonds, the layers and a small dipole, and kept it from crystallising. It was chosen from several such quenches for a clean gap and a weak field in the channel, in r²SCAN. r²SCAN made and undid 24 defects in it, to let it settle, and relaxed its atoms and its period. A real interface has many local structures, and this is only one model.", "method": "Plane-wave PAW DFT in our DFT code, with waves that fade out about a cutoff of 510 eV and end at 561, the one k-point (¼, ¼, ¼) and 0.01 eV of Gaussian smearing. A model of springs sketched routes for this step, with its possible partners and the sides from which they meet. A learned potential followed those, and proposed 4 routes. The meta-GGA r²SCAN took a single point at each one's top, and relaxed the ends of each, with all atoms free in a fixed lattice. It ran a climbing-image nudged elastic band of five inner images on 3 of them, and the one with about the lowest top is given, with a preference for the named bonds and for low ends. The screened hybrid HSE06 then relaxed that route's ends and band again. The values in the double range-separated hybrid HISS are single points on HSE06's structures. The values in the GGA RPBE are single points on r²SCAN's structures. The periodic images of each stage's fitted dipole are removed by this study's own model of layered dielectrics. Every functional's start, top and end were solved with a search for lower electronic states. This is one step at one site of one model, and another mechanism can be lower. The energies have no vibrations, tunnelling or temperature.", "known_errors": "Against 10 measured activation energies of H₂'s reaction with dangling bonds and of the H's loss, with zero-point terms, HSE06 was 0.35 eV off on average (16% of their size). That missed our marks, but beat predicting no change between like cases. The others' mean misses were: HISS 0.36 eV (17%), r²SCAN 0.39 eV (18%). At the Si and Ge of a channel, its barriers counted from H₂ in the gas were on average 0.33 eV too low (21%), and its energies to free an H atom 0.48 eV too high (18%). Some of the measured barriers count from H₂ dissolved in the oxide, which could move that first error by 0.1 eV (6%) either way. Those are all in Si, SiGe, SiC or SiO₂, and no other material's, passivant's or step's energy was checked. In 162 cases drawn at random, a wider search from another seed found a top over 0.1 eV lower in r²SCAN for 11, by up to 1.05 eV (65% of its barrier). In 124 cases, VASP's r²SCAN barrier on the same structures differed by 0.01 eV on average (0.9%).", "notes": ["In r²SCAN another route's end, with the products placed otherwise, lies 0.13 eV under this one's, so the barrier from there is that much higher."], "conventions": "The reaction energy is the end's less the start's. Each is this route's own local minimum, with the reactants or the products side by side, and their lowest form can lie well under it. Atoms keep their numbers in the clean stack, but for added ones and the site's own H, which follow those, and z runs across the layers. Each near atom is given in one periodic image, so a bond may cross the cell's edge. An IAO charge is an atom's charge in our DFT code's intrinsic atomic orbitals.", "bonds_in_HSE06": {"broken": ["Si81–Si90", "Si91–H290"], "formed": ["Si81–H290", "Si90–H290"]}, "barrier_eV": {"HSE06": 3.09, "HISS": 3.36, "r²SCAN": 3.01, "RPBE": 2.85}, "reverse_barrier_eV": {"HSE06": 0.68, "HISS": 0.74, "r²SCAN": 0.67, "RPBE": 0.62}, "reaction_energy_eV": {"HSE06": 2.41, "HISS": 2.62, "r²SCAN": 2.34, "RPBE": 2.22}, "agreement_of_the_functionals": {"spread_of_the_barrier": "0.51 eV, or 17% of HSE06's barrier", "all_give_the_reaction_energy_one_sign": true}, "paths": {"HSE06": {"distance_along_it_angstrom": [0.0, 0.82, 1.6, 2.13, 2.94, 3.79, 4.69], "uncorrected_energy_eV": [0.0, 0.49, 2.13, 2.28, 3.09, 2.65, 2.41], "lengths_angstrom": {"Si81–Si90": [2.31, 2.33, 2.33, 2.32, 2.59, 3.06, 3.03], "Si81–H290": [3.09, 2.53, 1.86, 1.65, 1.53, 1.61, 1.68], "Si90–H290": [3.89, 3.13, 2.72, 2.49, 1.77, 1.53, 1.54], "Si91–H290": [1.48, 1.47, 1.5, 1.59, 2.07, 2.75, 3.26]}}, "r²SCAN": {"distance_along_it_angstrom": [0.0, 0.73, 1.37, 1.99, 2.75, 3.73, 4.51], "uncorrected_energy_eV": [0.0, 0.34, 1.6, 2.26, 3.01, 2.52, 2.34], "lengths_angstrom": {"Si81–Si90": [2.31, 2.33, 2.35, 2.33, 2.6, 3.09, 3.03], "Si81–H290": [3.1, 2.65, 2.05, 1.68, 1.54, 1.61, 1.67], "Si90–H290": [3.9, 3.23, 2.75, 2.43, 1.77, 1.52, 1.54], "Si91–H290": [1.48, 1.48, 1.47, 1.57, 2.08, 2.86, 3.26]}}}, "hydrogen's_vibrations_in_r²SCAN": {"moving_atoms_with_all_others_held": ["H290"], "harmonic_modes_per_cm": {"start": [682, 792, 2187], "top": ["468i", 652, 1958], "end": [669, 928, 1984]}, "zero_point_energy_to_add_eV": {"barrier": {"H": -0.065, "D": -0.046}, "reverse_barrier": {"H": -0.06, "D": -0.043}, "reaction_energy": {"H": -0.005, "D": -0.004}}}, "rates": {"about": "Estimates as (kT/h) exp(−barrier/kT), with any zero-point term above, and with no entropy or tunnelling. They are for atoms that already lie as at that end, so the supply of a reactant isn't in them. A barrier under 0.15 eV has none, nor has a path with no top between its ends, or an end that is held or that lies over a dip. The isotope ratio is from the harmonic partition functions of the modes above. An error of 0.1 eV is a factor of 18 at 125 °C, and of 6 at 400 °C.", "forward at 125 °C": {"log10_per_second": {"HSE06": -25.4, "HISS": -28.8, "r²SCAN": -24.4, "RPBE": -22.3}, "spread_in_decades": 6.5, "rate_over_that_with_D_for_every_moving_H": 1.9}, "forward at 400 °C": {"log10_per_second": {"HSE06": -9.5, "HISS": -11.5, "r²SCAN": -8.9, "RPBE": -7.7}, "spread_in_decades": 3.8, "rate_over_that_with_D_for_every_moving_H": 1.6}, "reverse at 125 °C": {"log10_per_second": {"HSE06": 5.1, "HISS": 4.3, "r²SCAN": 5.2, "RPBE": 5.8}, "spread_in_decades": 1.5, "rate_over_that_with_D_for_every_moving_H": 1.8}, "reverse at 400 °C": {"log10_per_second": {"HSE06": 8.5, "HISS": 8.1, "r²SCAN": 8.6, "RPBE": 9.0}, "spread_in_decades": 0.9, "rate_over_that_with_D_for_every_moving_H": 1.5}}, "electrons_in_HSE06": {"gap of Si, eV": 1.13, "start": {"iao_charges": {"H290": -0.1, "Si91": 0.67, "Si81": -0.17, "Si90": 1.07}}, "top": {"iao_charges": {"H290": 0.02, "Si91": 0.24, "Si81": 0.0, "Si90": 1.14}, "localised orbitals over the valence edge of Si": [{"eV": 0.25, "spin": "both", "filling": 1.0, "largest_shares": {"Si91": 0.4, "Si88": 0.11, "Si81": 0.08}}]}, "end": {"iao_charges": {"H290": -0.17, "Si91": 0.27, "Si81": 0.11, "Si90": 1.25}, "localised orbitals over the valence edge of Si": [{"eV": 0.17, "spin": "both", "filling": 1.0, "largest_shares": {"Si91": 0.38, "Si81": 0.13, "Si88": 0.07}}]}}, "ends_in_HSE06": {"start": [{"atom": "H290", "bonds_angstrom": {"Si91": 1.478}}, {"atom": "Si91", "bonds_angstrom": {"H290": 1.478, "O97": 1.66, "Si81": 2.312, "Si88": 2.326}, "bond_angles_degrees": [107.4, 107.4, 108.1, 109.7, 111.2, 113.1]}, {"atom": "Si81", "bonds_angstrom": {"Si91": 2.312, "Si90": 2.314, "Si73": 2.322, "Si76": 2.335}, "bond_angles_degrees": [101.8, 103.9, 106.4, 111.2, 113.7, 118.7]}, {"atom": "Si90", "bonds_angstrom": {"O101": 1.624, "O98": 1.633, "Si81": 2.314, "Si82": 2.342}, "bond_angles_degrees": [104.1, 105.0, 106.0, 109.9, 112.9, 118.5]}], "end": [{"atom": "H290", "bonds_angstrom": {"Si90": 1.542, "Si81": 1.678}, "bond_angles_degrees": [139.8]}, {"atom": "Si91", "bonds_angstrom": {"O97": 1.705, "Si81": 2.284, "Si88": 2.357}, "bond_angles_degrees": [90.6, 101.1, 103.3]}, {"atom": "Si81", "bonds_angstrom": {"H290": 1.678, "Si91": 2.284, "Si73": 2.316, "Si76": 2.333}, "bond_angles_degrees": [82.8, 93.1, 109.8, 116.9, 119.2, 121.6]}, {"atom": "Si90", "bonds_angstrom": {"H290": 1.542, "O101": 1.601, "O98": 1.601, "Si82": 2.309}, "bond_angles_degrees": [95.5, 100.8, 106.9, 111.2, 113.0, 127.3]}]}, "near_atoms_in_HSE06_angstrom": {"start": {"H290": [-0.74, 1.85, 1.07], "Si81": [-0.04, 0.09, -1.37], "Si90": [1.05, -1.43, -0.01], "Si91": [-1.53, 1.23, -0.01], "O101": [1.47, -0.61, 1.33], "O98": [-0.01, -2.55, 0.52], "O97": [-2.62, 0.14, 0.58], "O272": [-0.51, 0.05, 3.01], "Si119": [1.01, -0.55, 2.88], "Si76": [1.4, 1.57, -2.47], "Si73": [-1.4, -1.29, -2.65], "Si94": [-3.74, -0.98, 0.11], "Si89": [-1.01, -3.76, 0.08], "Si82": [2.71, -2.63, -1.14], "Si88": [-2.73, 2.87, -1.15], "Si217": [-1.96, 0.56, 3.57], "O120": [1.09, -2.03, 3.49], "O129": [-2.42, 1.99, 2.92], "Si66": [2.75, 0.16, -3.8], "Si70": [-2.77, 0.14, -3.88], "Si67": [0.02, 2.87, -3.86], "Si74": [1.4, -3.86, -2.67], "Si77": [4.11, -1.22, -2.42], "Si80": [-4.12, 1.52, -2.5], "O103": [0.93, 4.72, 1.61], "Si175": [-2.67, 3.57, 3.12], "O205": [-1.23, 4.31, 3.14]}, "top, those over 0.1 Å from the start": {"H290": [0.0, 0.0, 0.0], "Si81": [-0.23, 0.26, -1.49], "Si91": [-1.48, 1.42, 0.28]}, "end, those over 0.1 Å from the start": {"H290": [0.9, -0.56, -1.02], "Si81": [-0.36, 0.42, -1.53], "Si90": [1.22, -1.6, 0.08], "Si91": [-1.44, 1.3, 0.28], "O98": [-0.07, -2.49, 0.42], "Si82": [2.8, -2.75, -1.15], "Si88": [-2.63, 2.78, -1.12]}}, "other_routes_in_r²SCAN": ["Its top lies 0.06 eV over the given one's.", "Its top lies 0.11 eV over the given one's."], "run_times": ["r²SCAN relaxation in our DFT code (289 atoms): 156 s on 16 vCPUs (AMD EPYC).", "r²SCAN single point with a search for lower states in our DFT code, 4 runs (289 atoms): 178 to 2,305 s each on 32 vCPUs (AMD EPYC, Intel Xeon).", "sketches of the reaction's routes from a model of springs: 3 s on 2 vCPUs (Intel Xeon).", "searches for saddles and their ends with a learned potential, and not DFT (289 atoms): 38 s on one shared H100.", "r²SCAN single point in our DFT code, 4 runs (289 atoms): 87 to 172 s each on 16 vCPUs (AMD EPYC, AMD EPYC 9755).", "r²SCAN relaxation of a reaction's end in our DFT code, 8 runs (289 atoms): 156 to 388 s each on 16 vCPUs (AMD EPYC, Intel Xeon).", "r²SCAN elastic band in our DFT code, 3 runs (289 atoms): 1,206 to 1,511 s each on 32 vCPUs (AMD EPYC 9755, Intel Xeon).", "HSE06 relaxation in our DFT code (289 atoms): 481 s on 32 vCPUs (AMD EPYC).", "HSE06 single point with a search for lower states in our DFT code, 4 runs (289 atoms): 74 to 77 s each on one H100.", "HSE06 relaxation of a reaction's end in our DFT code, 2 runs (289 atoms): 20 to 22 s each on one H100.", "HSE06 elastic band in our DFT code (289 atoms): 191 s on one H100.", "HISS single point with a search for lower states in our DFT code, 3 runs (289 atoms): 94 to 104 s each on one H100.", "HISS single point with a search for lower states in our DFT code (289 atoms): 100 s on one H200.", "RPBE single point with a search for lower states in our DFT code, 4 runs (289 atoms): 114 to 688 s each on 32 vCPUs (AMD EPYC, Intel Xeon).", "r²SCAN displacements of hydrogen in our DFT code, 3 runs (289 atoms): 284 to 729 s each on 16 vCPUs (AMD EPYC, Intel Xeon)."]}